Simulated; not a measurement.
{"formula": "Rb3Mn2Cl4F3", "space_group": "Imm2", "property": "band gap", "method": {"name": "HSE06, without phonons or spin–orbit coupling", "program": "dft"}, "notes": ["Whether the gap is direct is judged in the zone of the magnetic cell, which is twice as large as the crystal's primitive cell and folds its bands.", "Excitations within a partly filled d shell can absorb light far below this gap.", "The remaining notes are on the crystal's structure and ground state.", "r²SCAN+U can choose the wrong magnetic order, or give one to a crystal that really has none."], "values": {"band_gap_eV": 5.53, "gap_type": "indirect", "least_direct_gap_eV": 5.62, "sizes_of_the_largest_moments_within_atomic_spheres_μB": {"Mn": 4.24}}, "structure": {"cell": {"a": 4.232, "b": 25.588, "c": 5.158}, "sites": [["Rb", "2a", 0, 0, 0], ["Rb", "4d", 0, 0.1844, 0.0857], ["Mn", "4d", 0, 0.4168, 0.0824], ["Cl", "4d", 0, 0.3138, 0.0874], ["Cl", "4d", 0, 0.4107, 0.5914], ["F", "2b", 0, 0.5, 0.1077], ["F", "4d", 0, 0.0814, 0.597]], "relaxed_in": "r²SCAN+U (U = 1.7 eV on Mn)", "starting_structure": "a calculated one from the Alexandria database"}, "ground_state": {"method": "r²SCAN+U", "program": "dft", "energy_above_hull_meV_per_atom": 34, "band_gap_eV": 4.67, "magnetic_order": "antiferromagnetic"}, "notes_on_the_results": {"on_the_method": {"known_error": "We have no test on such salts of divalent manganese, and in our tests on ten ionic halides without moments, to which it gave 4 to 6 eV, HSE06 was 1.1 to 2.6 eV narrower than the measured band gap."}}, "run_times": {"this_property": ["HSE06 single point with band energies (24 atoms, 10 k-points, bands at 5 k-points, spin-polarised): 1.8 min on 16 vCPUs (Intel Xeon)."]}}